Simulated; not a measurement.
{"formula": "Rh2Sn5", "space_group": "C2/c", "property": "Bader charges", "method": {"name": "r²SCAN, with Bader's analysis of the density", "program": "our DFT code", "known_error": "In our tests on over 100 crystals, our DFT code's and VASP's mean charges of an element differed by 0.01 e in the median, and by about 0.3 e at most, in perchlorates, where our DFT code's match a calculation with all the electrons."}, "notes": ["Sites are numbered by element in the order of the structure's list, and are given only where an element's atoms differ by 0.05 e or more.", "A Bader charge is not an oxidation state: in a salt it's usually smaller, and in an alloy it also counts how the atoms share the space.", "Our own script averages the atoms' charges, and gives any maximum of the density on a bond between two like atoms of a non-metal or metalloid to those atoms.", "Electrons between the atoms, as in an electride, count as an atom's unless the density has a maximum there.", "The values leave out spin–orbit coupling.", "The remaining notes are on the crystal's structure and ground state.", "r²SCAN puts grey tin, the reference for Sn, about 0.1 eV per atom too far below white tin, the metal (against the real difference in Mehl et al., arXiv:2010.07168). So a metal's formation energy can be about 0.1 eV too high for each Sn atom, as our fit to measured intermetallics also finds, with a wide scatter. That changes its energy above the hull only where elemental Sn is a competing phase."], "structure": {"cell": {"a": 13.922, "b": 6.748, "c": 6.596, "beta": 103.31}, "sites": [["Rh", "8f", 0.1102, 0.2349, 0.0996], ["Sn", "4e", 0, 0.9445, 0.25], ["Sn", "8f", 0.0894, 0.3863, 0.464], ["Sn", "8f", 0.209, 0.1156, 0.783]], "relaxed_in": "r²SCAN", "starting_structure": "a calculated one from the Alexandria database"}, "values": {"mean_charges_e": {"Rh": -0.92, "Sn": 0.37}, "charges_of_unlike_sites_e": {"Sn1": 0.47, "Sn2": 0.34, "Sn3": 0.34}, "mean_basin_volumes_Å3": {"Rh": 20.5, "Sn": 22.0}}, "ground_state": {"method": "r²SCAN", "program": "our DFT code", "energy_above_hull_meV_per_atom": 92, "magnetic_order": "none"}, "run_times": {"this_property": ["Our DFT code, r²SCAN single point with Bader charges (14 atoms, 336 k-points): 21 s on 16 vCPUs (Intel Xeon)."]}}